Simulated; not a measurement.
{"formula": "Er2S3", "space_group": "P2_1/m", "property": "band gap", "method": {"name": "HSE06, without phonons or spin–orbit coupling", "program": "our DFT code", "known_error": "In our tests on six semiconductors with 4f electrons in the core, HSE06's gap was narrower than the measured one, mostly an edge of absorption, by 0.35 eV on average and by up to 0.6."}, "notes": ["Real 4f levels can lie within the gap, and absorb light below it.", "The remaining notes are on the crystal's structure and ground state.", "Er is calculated as trivalent, with its 4f electrons held in the core, so their moment and levels are left out. Its PAW file is pslibrary's, regenerated with an added f projector that was set by agreement with VASP."], "caution": "The crystal's structure or ground state is in some doubt; see the notes after the results.", "structure": {"cell": {"a": 10.905, "b": 3.892, "c": 11.163, "beta": 108.82}, "sites": [["Er", "2e", 0.0439, 0.25, 0.1902], ["Er", "2e", 0.161, 0.25, 0.5836], ["Er", "2e", 0.4324, 0.25, 0.3317], ["Er", "2e", 0.6825, 0.25, 0.0032], ["S", "2e", 0.1104, 0.25, 0.9625], ["S", "2e", 0.3979, 0.25, 0.5634], ["S", "2e", 0.4772, 0.25, 0.1132], ["S", "2e", 0.7456, 0.25, 0.7768], ["S", "2e", 0.8088, 0.25, 0.2507], ["S", "2e", 0.9187, 0.25, 0.5983]], "relaxed_in": "r²SCAN", "starting_structure": "a calculated one from the Materials Project"}, "values": {"band_gap_eV": 1.96, "gap_type": "direct", "valence_top_at": "Γ", "conduction_bottom_at": "Γ", "least_direct_gap_eV": 1.96}, "measured": ["Measured on Er2S3 (monoclinic, P21/m): band gap 2.58 eV (single crystal)."], "ground_state": {"method": "r²SCAN", "program": "our DFT code", "energy_above_hull_meV_per_atom": 17, "band_gap_eV": 1.48, "magnetic_order_without_4f_moments": "none"}, "notes_on_the_results": {"notes": ["The remaining notes are on the crystal's structure and ground state.", "The crystal lies 17 meV per atom above another structure of this formula, one built by analogy with a form of Tm₂S₃, in space group Ia-3."]}, "run_times": {"this_property": ["Our DFT code, HSE06 single point with band energies (20 atoms, 48 k-points, bands at 2 k-points): 4.9 min on 32 vCPUs (AMD EPYC)."]}}